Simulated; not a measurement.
{"formula": "NaCuCl3", "space_group": "P-1", "property": "electric field gradients and quadrupole couplings", "method": {"name": "r²SCAN+U+rVV10 (U = 3 eV on Cu)", "program": "dft", "known_error": "In our tests on 74 crystals, none a known magnet or with a U, 83 quadrupole couplings lay typically 10% from the measured ones, but small ones can be far off, and in four salts with nearly degenerate d orbitals Fe's Mössbauer splittings were mostly 1.6 to 3 times too large."}, "notes": ["The gradients are for atoms at rest. Vzz is the tensor's principal value of largest size. A coupling is the size of eQVzz/h, for the isotope's tabulated quadrupole moment Q (Stone, IAEA, INDC(NDS)-0833, 2021). A site's number counts its element's sites in the structure's order.", "The gradients are those of the magnetic state, whose order, uneven filling of the orbitals or slight distortion can give a site a gradient or an asymmetry that the structure's symmetry forbids. Where it makes a site's atoms differ, the largest is given. An NQR line leaves out the hyperfine field of that order, which would split it.", "The remaining notes are on the crystal's structure and ground state.", "In our tests on five chlorides and bromides, the gap in r²SCAN with a U was up to 1.5 eV too narrow.", "r²SCAN+U+rVV10 can choose the wrong magnetic order, or give one to a crystal that really has none."], "caution": "The crystal's structure or ground state is in some doubt; see the notes after the results.", "values": {"sites": {"Na": {"Vzz_1e21_V_per_m2": 0.46, "asymmetry": 0.44, "isotope": "23Na", "quadrupole_coupling_size_MHz": 1.16, "highest_NQR_line_MHz": 0.598}, "Cu": {"Vzz_1e21_V_per_m2": -12.7, "asymmetry": 0.01, "Vzz_axis": "at 88° to its shortest bond (to Cl)", "isotope": "63Cu", "quadrupole_coupling_size_MHz": 67.8, "highest_NQR_line_MHz": 33.9}, "Cl1": {"Vzz_1e21_V_per_m2": 13.3, "asymmetry": 0.19, "isotope": "35Cl", "quadrupole_coupling_size_MHz": 26.3, "highest_NQR_line_MHz": 13.2}, "Cl2": {"Vzz_1e21_V_per_m2": -10.5, "asymmetry": 0.31, "isotope": "35Cl", "quadrupole_coupling_size_MHz": 20.8, "highest_NQR_line_MHz": 10.6}, "Cl3": {"Vzz_1e21_V_per_m2": 11.2, "asymmetry": 0.3, "isotope": "35Cl", "quadrupole_coupling_size_MHz": 22.2, "highest_NQR_line_MHz": 11.3}}}, "structure": {"cell": {"a": 3.889, "b": 6.847, "c": 8.965, "alpha": 101.86, "beta": 103.41, "gamma": 97.37}, "sites": [["Na", "2i", 0.2658, 0.2834, 0.0569], ["Cu", "2i", 0.0846, 0.8611, 0.3407], ["Cl", "2i", 0.1017, 0.4676, 0.7972], ["Cl", "2i", 0.228, 0.1936, 0.4792], ["Cl", "2i", 0.3724, 0.9386, 0.1574]], "relaxed_in": "r²SCAN+U+rVV10 (U = 3 eV on Cu)", "starting_structure": "a calculated one from the Alexandria database"}, "ground_state": {"method": "r²SCAN+U+rVV10", "program": "dft", "energy_above_hull_meV_per_atom": 36, "magnetic_order": "antiferromagnetic"}, "notes_on_the_results": {"notes": ["By Löwdin's projections, Cu's d orbitals hold 9.42 electrons, and dxy + dx²−y² − (dxz + dyz)/2 − dz² is −0.53, with z along the axis of Vzz. These counts move charge from anions to cations, so they compare only between sites with like neighbours, and to about 0.03 electron. A positive imbalance makes Vzz more positive, but uneven p orbitals, which aren't counted, often outweigh it.", "The remaining notes are on the crystal's structure and ground state.", "The crystal's relaxation moved far from the starting structure.", "Another structure of this formula, one built by analogy with a form of KCuCl₃, in space group P2_1/c, lies 8 meV per atom below the crystal.", "The electrons with a U may settle in several states, and this is the lowest that a search found in this cell."]}, "run_times": {"this_property": ["r²SCAN+U+rVV10 single point with electric field gradients (20 atoms, 108 k-points, spin-polarised): 52 s on 16 vCPUs (Intel Xeon).", "r²SCAN+U+rVV10 single point (20 atoms, 108 k-points, spin-polarised): 82 s on 16 vCPUs (Intel Xeon).", "Together these used 36 vCPU-minutes."]}}